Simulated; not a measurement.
{"formula": "Mn3Si", "space_group": "Pmmn", "property": "surface energy and work function", "of": {"face": "(0 1 0)", "termination": "half a plane of MnSi, with 2 Mn at 1.29 Å beneath it as cut"}, "method": {"name": "r²SCAN on a slab", "program": "dft", "known_error": "In our r²SCAN tests on four faces of Fe and Ni, work functions were 0.25 to 1.0 eV too low, and Fe's mean surface energy matched measurement; other magnets' are untested."}, "notes": ["The slab was started in the crystal's magnetic order, and no other was tried at the face.", "The surface stress is rough: in our test on one face of a metal, it went from 0.8 to 1.9 N/m with the mesh and the thickness.", "The moments are sizes, for each element's outermost atoms, however deep those lie. Each is within a sphere whose radius is about 0.4 of its atom's shortest bond, so a change in that bond at the face changes the value by that alone.", "The cut leaves half of one plane on each side, and a face that ends in a whole plane can have very different values.", "The cut breaks 31.2 Mn–Mn (2.54 to 2.63 Å) and 31.2 Mn–Si (2.53 to 2.61 Å) bonds per nm², for the two new faces together.", "The slab is bare and stoichiometric. A learned potential (PET-OMat) chose its cut and starting positions, from which r²SCAN relaxed it. A reconstruction may have been missed, and no other thickness was tried.", "The remaining notes are on the crystal's structure and ground state.", "r²SCAN can give a metal moments that are too large, or that the real one lacks, and can choose the wrong order.", "r²SCAN's large moments on Mn made several metals' volumes over 5% too large in our tests."], "caution": "The crystal's structure or ground state is in some doubt; see the notes after the results.", "structure": {"origin_choice": 2, "cell": {"a": 4.318, "b": 5.18, "c": 4.457}, "sites": [["Mn", "2a", 0.25, 0.25, 0.1704], ["Mn", "4e", 0.25, -0.0031, 0.6818], ["Si", "2b", 0.25, 0.75, 0.1915]], "relaxed_in": "r²SCAN", "starting_structure": "a calculated one from the Alexandria database", "slab": {"atoms": 32, "thickness_A": 10.4, "surface_cell": {"a": 4.32, "b": 8.91, "gamma": 90.0}}}, "values": {"surface_energy_J_per_m2": 1.82, "work_function_eV": 4.26, "tensile_surface_stress_averaged_over_directions_N_per_m": 1.5, "outer_atoms_move_out_from_slab_middle_A": {"Si": -0.01, "Mn": 0.14}, "moment_within_spheres_of_topmost_atoms_μB": {"Mn": 3.95}, "their_moment_within_spheres_in_the_crystal_μB": {"Mn": 3.38}}, "ground_state": {"method": "r²SCAN", "program": "dft", "energy_above_hull_meV_per_atom": 53, "magnetic_order": "ferrimagnetic"}, "notes_on_the_results": {"notes": ["Another cut of this face gives 1.81 J/m², as the mean of its two sides.", "Another cut of this face gives 1.88 J/m².", "The remaining notes are on the crystal's structure and ground state.", "The crystal lies 53 meV per atom above another structure of this formula, one from our own calculations in space group I4/mmm."]}, "run_times": {"this_property": ["The learned potential PET-OMat, first guess at the structure, which DFT may not use (8 atoms): 10 s on 4 vCPUs (AMD EPYC).", "The learned potential PET-OMat, screening and relaxations of candidate slabs, 3 runs (at most 96 atoms): from 33 s (1 face) to 2.6 min (13 faces) on 16 vCPUs, summing to 3.9 min.", "r²SCAN relaxation in a fixed cell, 6 runs (spin-polarised, cell with vacuum): from 34 s (24 atoms, 63 k-points, 4 steps) to 2.2 min (32 atoms, 45 k-points, 7 steps) on 16 vCPUs (Intel Xeon), summing to 7.6 min.", "r²SCAN single point, 10 runs (spin-polarised): from 26 s (8 atoms, 2,288 k-points) to 1.7 min (24 atoms, 143 k-points, cell with vacuum) on 16 vCPUs (Intel Xeon), summing to 11 min.", "Together these used 5.9 vCPU-hours.", "These runs were for 6 cuts of its faces together."]}}